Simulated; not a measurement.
{"formula": "YTa2Si2", "space_group": "I4/mmm", "property": "electric field gradients and quadrupole couplings", "method": {"name": "r²SCAN", "program": "dft", "known_error": "In our tests on 74 crystals, 83 quadrupole couplings of various elements lay typically 10% from the measured ones, and within 25% four times in five, though small ones can be far off."}, "notes": ["The gradients are for atoms at rest. Vzz is the tensor's principal value of largest size. A coupling is the size of eQVzz/h, for the isotope's tabulated quadrupole moment Q (Stone, IAEA, INDC(NDS)-0833, 2021).", "Spin–orbit coupling is left out, which can move the gradients at and beside Ta. In our tests it moved some heavy elements' by next to nothing, and Bi's in Bi₂Se₃ by over half."], "caution": "Some of these results are doubtful; see the notes after them.", "values": {"sites": {"Y": {"Vzz_1e21_V_per_m2": -6.98, "asymmetry": 0.0}, "Ta": {"Vzz_1e21_V_per_m2": 9.76, "asymmetry": 0.0, "Vzz_axis": "along c", "isotope": "181Ta", "quadrupole_coupling_size_MHz": 748, "highest_NQR_line_MHz": 160}, "Si": {"Vzz_1e21_V_per_m2": 1.18, "asymmetry": 0.0}}}, "structure": {"cell": {"a": 4.012, "c": 11.608}, "sites": [["Y", "2a", 0, 0, 0], ["Ta", "4d", 0, 0.5, 0.25], ["Si", "4e", 0, 0, 0.3974]], "relaxed_in": "r²SCAN", "starting_structure": "a calculated one from the Open Quantum Materials Database"}, "ground_state": {"method": "r²SCAN", "program": "dft", "energy_above_hull_meV_per_atom": 56, "magnetic_order": "none"}, "notes_on_the_results": {"notes": ["By Löwdin's projections, Ta's d orbitals hold 4.19 electrons, and dxy + dx²−y² − (dxz + dyz)/2 − dz² is +0.12, with z along the axis of Vzz. These counts move charge from anions to cations, so they compare only between sites with like neighbours, and to about 0.03 electron. A positive imbalance makes Vzz more positive, but uneven p orbitals, which aren't counted, often outweigh it.", "At Y and Si, a coarser mesh of k-points may change the gradient by up to a quarter, or by 0.04 × 10²¹ V/m² where it is small."]}, "run_times": {"this_property": ["r²SCAN single point with electric field gradients, 2 runs (5 atoms): 11 s (2,048 k-points) and 16 s (4,000 k-points) on 4 vCPUs (AMD EPYC).", "r²SCAN single point (5 atoms, 864 k-points): 10 s on 4 vCPUs (AMD EPYC).", "Together these used 2.5 vCPU-minutes."]}}